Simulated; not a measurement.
{"formula": "Cs3W2Cl9", "space_group": "P6_3/mmc", "property": "surface energy and band edges", "of": {"face": "(1 0 -1 0)", "termination": "half a plane of CsCl, with 2 Cl at 1.06 Å, CsW at 2.06 Å, Cl at 2.14 Å, 2 Cl at 3.11 Å, Cl at 4.07 Å, CsW at 4.15 Å, 2 Cl at 5.15 Å, CsCl at 6.24 Å and 2 Cl at 7.32 Å beneath it as cut"}, "method": {"name": "r²SCAN+U+rVV10 (U = 3 eV on W) on a slab, with HSE06 for the band edges that are marked so", "program": "dft", "known_error": "Magnets with a gap are untested, and on ten faces of other crystals ionisation energies were on average 0.8 eV too low in r²SCAN and 0.4 eV off in HSE06, and up to 1.7 and 1.1 too low. No slab in those tests had a U."}, "notes": ["The slab was started in the crystal's magnetic order, and no other was tried at the face.", "The moments are sizes, for each element's outermost atoms, however deep those lie. Each is within a sphere whose radius is about 0.4 of its atom's shortest bond, so a change in that bond at the face changes the value by that alone.", "The cut leaves half of one plane on each side, and a face that ends in a whole plane can have very different values.", "The cut breaks 15.4 Cs–Cl (3.59 to 3.81 Å) bonds per nm², for the two new faces together.", "With a U, the d or f electrons at a face may have several states, and no other was sought.", "The slab is bare and stoichiometric. A learned potential (PET-OMat) chose its cut and starting positions, from which r²SCAN+U+rVV10 relaxed it, with its middle held. A reconstruction may have been missed.", "The remaining notes are on the crystal's structure and ground state.", "The magnetic orders were compared without spin–orbit coupling, which is strong on W, and can change which is lowest.", "r²SCAN+U+rVV10 can choose the wrong magnetic order, or give one to a crystal that really has none."], "caution": "Some of these results are doubtful; see the notes after them.", "structure": {"cell": {"a": 7.236, "c": 17.91}, "sites": [["Cs", "2b", 0, 0, 0.25], ["Cs", "4f", "1/3", "2/3", 0.0742], ["W", "4f", "1/3", "2/3", 0.6653], ["Cl", "6h", 0.5043, 0.0086, 0.25], ["Cl", "12k", 0.1733, 0.3466, 0.5906]], "relaxed_in": "r²SCAN+U+rVV10 (U = 3 eV on W)", "starting_structure": "a measured one from the Crystallography Open Database", "slab": {"atoms": 112, "thickness_A": 25.1, "surface_cell": {"a": 7.24, "b": 17.91, "gamma": 90.0}}}, "values": {"surface_energy_J_per_m2": 0.18, "ionisation_energy_eV": 5.58, "electron_affinity_eV": 1.59, "ionisation_energy_hse06_eV": 5.09, "electron_affinity_hse06_eV": 1.91, "gap_at_face_eV": 3.99, "tensile_surface_stress_averaged_over_directions_N_per_m": 0.0, "outer_atoms_move_out_from_slab_middle_A": {"Cl": -0.01, "Cs": -0.11}, "moment_within_spheres_of_topmost_atoms_μB": {"W": 1.78}, "their_moment_within_spheres_in_the_crystal_μB": {"W": 1.78}}, "ground_state": {"method": "r²SCAN+U+rVV10", "program": "dft", "energy_above_hull_meV_per_atom": 0, "magnetic_order": "antiferromagnetic"}, "notes_on_the_results": {"notes": ["Those differ slightly, which adds to the error of any difference between the runs, and can by itself fail a check.", "The values leave out spin–orbit coupling, which takes the crystal's gap from 3.99 to 3.79 eV, and can move both band edges.", "The remaining notes are on the crystal's structure and ground state.", "The lowest calculated mixture of competing phases rests on the fitted energy of W, with which that metal's compounds are usually off by 0.1 eV for each of its atoms, and seldom by over 0.3. Alloys and other metal-rich compounds of W are left out in r²SCAN+U+rVV10, and one of them might lower the mixture.", "A U works against bonds between atoms of Mo or W, and favours moments in their place. In this crystal, atoms of Mo or W have moments, and their polyhedra share edges or faces. Not all such neighbours really bond. But if these do, their moments, their couplings and the gap may be false, and a form with shorter bonds may be more stable.", "The ground state's band edges weren't searched for again with spin–orbit coupling, so its gap with that may be too wide.", "The gap in r²SCAN+U+rVV10 may be too narrow, but a U on Mo or W can also open a gap in a crystal that is really a metal."]}, "run_times": {"this_property": ["The learned potential PET-OMat, first guess at the structure, which DFT may not use (56 atoms): 9 s on 4 vCPUs (AMD EPYC).", "The learned potential PET-OMat, screening and relaxations of candidate slabs, 5 runs: from 9 s (at most 96 atoms) to 11 min (at most 200 atoms, 7 faces) on 16 vCPUs, summing to 17 min.", "r²SCAN+U+rVV10 relaxation in a fixed cell, 5 runs (spin-polarised, cell with vacuum): from 60 s (112 atoms, 6 k-points, 2 steps) to 6.5 min (112 atoms, 2 k-points, 5 steps) on 16 vCPUs, summing to 13 min.", "r²SCAN+U+rVV10 relaxation in a fixed cell (168 atoms, 2 k-points, spin-polarised, cell with vacuum, 5 steps): 2.5 min on 32 vCPUs (AMD EPYC).", "r²SCAN+U+rVV10 single point, 11 runs (spin-polarised): from 17 s (56 atoms, 2 k-points, cell with vacuum) to 6.0 min (112 atoms, 4 k-points, cell with vacuum) on 16 vCPUs, summing to 18 min.", "r²SCAN+U+rVV10 single point (168 atoms, 4 k-points, spin-polarised, cell with vacuum): 3.9 min on 32 vCPUs (Intel Xeon).", "r²SCAN+U+rVV10 single point with band energies, 4 runs (spin-polarised): from 21 s (56 atoms, 4 k-points, bands at 1 k-point) to 12 min (112 atoms, 6 k-points, bands at 14 k-points, cell with vacuum) on 16 vCPUs, summing to 15 min.", "r²SCAN+U+rVV10 single point with band energies (168 atoms, 4 k-points, bands at 10 k-points, spin-polarised, cell with vacuum): 15 min on 32 vCPUs (Intel Xeon).", "HSE06 single point with band energies (56 atoms, 4 k-points, bands at 3 k-points, spin-polarised): 2.0 min on 32 vCPUs (AMD EPYC).", "PBEsol+U single point (56 atoms, 2 k-points, spin-polarised): 39 s on 4 vCPUs (AMD EPYC).", "HSE06 single point (56 atoms, 4 k-points, spin-polarised): 11 min on 32 vCPUs (AMD EPYC).", "HSE06 single point, 3 runs (spin-polarised, cell with vacuum): from 81 s (56 atoms, 2 k-points) to 11 min (112 atoms, 1 k-point) on 16 vCPUs, summing to 21 min.", "Together these used 41 vCPU-hours.", "These runs were for 3 cuts of its faces together."]}}